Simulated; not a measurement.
{"formula": "LaRh3B", "space_group": "Pm-3m", "property": "phonon-limited electrical resistivity", "method": {"name": "An attempt at harmonic phonons and their coupling to each spin's electrons by linear response in PBEsol, without spin–orbit coupling", "program": "dft", "known_error": "It leaves out magnons and disorder of the spins, and in our tests it gave 0.24 to 0.79 times the measured resistivities of seven magnets that are ordered at 300 K, and Fe's current a polarisation of 21%, against 77% measured in a film (arXiv:2412.20531)."}, "notes": ["It's in PBEsol since we don't run r²SCAN's linear response on magnets."], "caution": "The crystal's structure or ground state is in some doubt; see the notes after the results.", "values": {"resistivity_300K_microohm_cm": null}, "structure": {"cell": {"a": 4.258}, "sites": [["La", "1a", 0, 0, 0], ["Rh", "3c", 0, 0.5, 0.5], ["B", "1b", 0.5, 0.5, 0.5]], "relaxed_in": "r²SCAN", "starting_structure": "a measured one from the Crystallography Open Database"}, "ground_state": {"method": "r²SCAN", "program": "dft", "energy_above_hull_meV_per_atom": 0, "magnetic_order": "ferromagnetic", "kind_of_order_is_decided_in_this_method": false}, "notes_on_the_results": {"notes": ["No value is given. PBEsol loses its moments, so the response would be of another state than the ground state's. Either state may be the real one.", "The remaining notes are on the crystal's structure and ground state.", "The magnetic order is undecided, since the lowest states are too close to rank with confidence. DFT often gives a metal weak moments that the real one lacks, so this one's may not be real."]}, "run_times": {"this_property": ["PBEsol single point, 3 runs (5 atoms): from 5 s (108 k-points, spin-polarised) to 10 s (1,372 k-points, spin-polarised) on 4 vCPUs (AMD EPYC), summing to 21 s.", "PBEsol relaxation (5 atoms, 500 k-points, 4 steps): 6 s on 4 vCPUs (AMD EPYC).", "Together these used 1.8 vCPU-minutes."]}}